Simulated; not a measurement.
{"formula": "U2Pd2In", "space_group": "P4/mbm", "property": "Bader charges", "method": {"name": "r²SCAN, with Bader's analysis of the density", "program": "our DFT code", "known_error": "In our tests on over 100 crystals, our DFT code's and VASP's mean charges of an element differed by 0.01 e in the median, and by about 0.3 e at most, in perchlorates, where our DFT code's match a calculation with all the electrons."}, "notes": ["A Bader charge is not an oxidation state: in a salt it's usually smaller, and in an alloy it also counts how the atoms share the space.", "Our own script averages the atoms' charges, and gives any maximum of the density on a bond between two like atoms of a non-metal or metalloid to those atoms.", "Electrons between the atoms, as in an electride, count as an atom's unless the density has a maximum there.", "The values leave out spin–orbit coupling.", "The remaining notes are on the crystal's structure and ground state.", "A partly filled 5f shell has several states in r²SCAN, and a calculation can end in one that is up to 0.1 eV per atom above the lowest, with another gap and another ranking of the magnetic orders. In our tests, r²SCAN's volumes for metals with moments on uranium ran from 4% too small to 7% too large.", "DFT can miss strong correlation in the 5f bands of uranium, so the real states at the Fermi level may be quite different.", "r²SCAN can give a metal moments that are too large, or that the real one lacks, and can choose the wrong order."], "caution": "The crystal's structure or ground state is in some doubt; see the notes after the results.", "values": {"mean_charges_e": {"U": 1.42, "Pd": -1.23, "In": -0.37}, "mean_basin_volumes_Å3": {"U": 22.2, "Pd": 22.2, "In": 25.3}}, "structure": {"cell": {"a": 7.682, "c": 3.864}, "sites": [["U", "4g", 0.1726, 0.6726, 0], ["Pd", "4h", 0.3695, 0.8695, 0.5], ["In", "2b", 0, 0, 0.5]], "relaxed_in": "r²SCAN", "starting_structure": "a calculated one from the Materials Project"}, "ground_state": {"method": "r²SCAN", "program": "our DFT code", "energy_above_hull_meV_per_atom": 38, "magnetic_order": "antiferromagnetic"}, "notes_on_the_results": {"notes": ["The remaining notes are on the crystal's structure and ground state.", "The ground state's moments on uranium are the spins alone, without the orbital moments that spin–orbit coupling brings. The real moments on uranium, and their order, may be quite different, and in many such metals they vanish."]}, "run_times": {"this_property": ["Our DFT code, r²SCAN single point with Bader charges (10 atoms, 400 k-points, spin-polarised): 72 s on 16 vCPUs (AMD EPYC)."]}}